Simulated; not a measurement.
{"formula": "Ti3Pd4In", "space_group": "Pmma", "property": "Bader charges", "method": {"name": "r²SCAN, with Bader's analysis of the density", "program": "our DFT code", "known_error": "In our tests on over 100 crystals, our DFT code's and VASP's mean charges of an element differed by 0.01 e in the median, and by about 0.3 e at most, in perchlorates, where our DFT code's match a calculation with all the electrons."}, "notes": ["Sites are numbered by element in the order of the structure's list, and are given only where an element's atoms differ by 0.05 e or more.", "A Bader charge is not an oxidation state: in a salt it's usually smaller, and in an alloy it also counts how the atoms share the space.", "Our own script averages the atoms' charges, and gives any maximum of the density on a bond between two like atoms of a non-metal or metalloid to those atoms.", "Electrons between the atoms, as in an electride, count as an atom's unless the density has a maximum there.", "The remaining notes are on the crystal's structure and ground state.", "r²SCAN can give a metal moments that are too large, or that the real one lacks, and can choose the wrong order."], "caution": "The crystal's structure or ground state is in some doubt; see the notes after the results.", "values": {"mean_charges_e": {"Ti": 1.34, "Pd": -1.09, "In": 0.32}, "charges_of_unlike_sites_e": {"Ti1": 1.39, "Ti2": 1.31, "Ti3": 1.32}, "mean_basin_volumes_Å3": {"Ti": 10.8, "Pd": 19.7, "In": 16.7}}, "structure": {"cell": {"a": 9.237, "b": 5.81, "c": 4.771}, "sites": [["Ti", "2a", 0, 0, 0], ["Ti", "2e", 0.25, 0, 0.3985], ["Ti", "2f", 0.25, 0.5, 0.4107], ["Pd", "4h", 0, 0.2429, 0.5], ["Pd", "4k", 0.25, 0.2423, 0.8845], ["In", "2b", 0, 0.5, 0]], "relaxed_in": "r²SCAN", "starting_structure": "a calculated one from the Alexandria database"}, "ground_state": {"method": "r²SCAN", "program": "our DFT code", "energy_above_hull_meV_per_atom": 38, "magnetic_order": "ferromagnetic", "kind_of_order_is_decided_in_this_method": false}, "notes_on_the_results": {"notes": ["The remaining notes are on the crystal's structure and ground state.", "The magnetic order is undecided, since the lowest states are too close to rank with confidence."]}, "run_times": {"this_property": ["Our DFT code, r²SCAN single point with Bader charges (16 atoms, 384 k-points, spin-polarised): 69 s on 16 vCPUs (AMD EPYC)."]}}